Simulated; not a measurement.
{"formula": "Er3NiAl3Ge2", "space_group": "P-62m", "property": "plasma frequency and Fermi velocity", "method": {"name": "r²SCAN", "program": "Our DFT code and BoltzTraP2 26.3.1", "known_error": "In our tests on 28 metals, its plasma frequencies missed the measured ones by 13% in the median and were mostly too high, most of all in the magnets Fe and FeSn, at 1.7 and 2.6 times the measured."}, "notes": ["BoltzTraP2 interpolated the bands from 126 irreducible k-points. The sums over the Fermi surface are at 300 K, without spin–orbit coupling. The plasma frequency is Drude's, unscreened. All electrons are taken to have one mean free path λ, which isn't calculated. Correlations that make electrons heavier are left out.", "The remaining notes are on the crystal's structure and ground state.", "Er is calculated as trivalent, with its 4f electrons held in the core, so their moment and levels are left out. Its PAW file is pslibrary's, regenerated with an added f projector that was set by agreement with VASP."], "structure": {"cell": {"a": 6.851, "c": 4.128}, "sites": [["Er", "3f", 0.4034, 0, 0], ["Ni", "1a", 0, 0, 0], ["Al", "3g", 0.7718, 0, 0.5], ["Ge", "2d", "1/3", "2/3", 0.5]], "relaxed_in": "r²SCAN", "starting_structure": "a measured one from the Crystallography Open Database"}, "values": {"plasma_frequency_eV": 3.21, "rms_fermi_velocity_1e5_m_per_s": 4.35, "resistivity_times_mean_free_path_1e-16_ohm_m2": 23.1, "lowest_plasma_frequency_eV": 2.85, "highest_plasma_frequency_eV": 3.38, "resistivity_times_mean_free_path_along_best_axis_1e-16_ohm_m2": 20.4, "resistivity_times_mean_free_path_along_worst_axis_1e-16_ohm_m2": 31.4}, "ground_state": {"method": "r²SCAN", "program": "our DFT code", "energy_above_hull_meV_per_atom": 0, "magnetic_order_without_4f_moments": "none"}, "notes_on_the_results": {"notes": ["The plasma frequency is 3.38 eV in the ab plane and 2.85 along c, with a root mean square of 3.21. On their own k-mesh, these sums have 0.39 states per eV and atom at the Fermi level.", "The resistivity times λ is 20.4 × 10⁻¹⁶ Ω m² in the ab plane and 31.4 along c, with a harmonic mean of 23.1."]}, "run_times": {"this_property": ["Our DFT code, r²SCAN single point with band energies, 3 runs (9 atoms, 360 k-points): from 22 s (bands at 126 k-points) to 44 s (bands at 320 k-points) on 4 vCPUs, summing to 96 s.", "BoltzTraP2, band interpolation and Boltzmann transport, 2 runs (9 atoms, 5 bands): 5 s (48 irreducible k-points) and 5 s (126 irreducible k-points) on 4 vCPUs (AMD EPYC).", "Together these used 7.1 vCPU-minutes."]}}